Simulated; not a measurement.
{"formula": "YPd2B2C", "space_group": "I4/mmm", "property": "Raman spectrum", "method": {"name": "harmonic modes at Γ, from force constants by perturbation theory in r²SCAN", "program": "The DFT code, with our own scripts for the modes and their symmetries", "known_error": "In our tests on 8 metals, half of 23 measured Raman lines were met within 2.1%, but three were 13 to 15% off."}, "notes": ["Only a few kinds of bond are examined in naming a mode's motion, so it may also stretch others.", "The lines' areas aren't calculated.", "The k-points can move a metal's low modes far: in our tests a denser mesh raised one by half in one metal, and made a large imaginary one real in another."], "caution": "Some of these results are doubtful; see the notes after them.", "values": {"lines_allowed_by_symmetry": 4, "strongest_line_cm-1": null, "strongest_line_percent_of_area": null, "strongest_line_efficiency_1e-9_per_cm_per_sr": null, "total_efficiency_1e-9_per_cm_per_sr": null, "lines": [{"frequency_cm-1": 87, "symmetry": "B1g", "kinetic_energy_and_motion": "Pd 100%"}, {"frequency_cm-1": 251, "symmetry": "Eg", "kinetic_energy_and_motion": "Pd 95%"}, {"frequency_cm-1": 405, "symmetry": "Eg", "kinetic_energy_and_motion": "B 95%; turns B₂C groups"}, {"frequency_cm-1": 893, "symmetry": "A1g", "kinetic_energy_and_motion": "B 100%; stretches B–C symmetrically"}], "optical_modes_by_where_symmetry_allows_them": {"Raman": "A1g + B1g + 2Eg", "infrared": "3A2u + 3Eu"}}, "structure": {"cell": {"a": 3.751, "c": 10.798}, "sites": [["Y", "2a", 0, 0, 0], ["Pd", "4d", 0, 0.5, 0.25], ["B", "4e", 0, 0, 0.3638], ["C", "2b", 0, 0, 0.5]], "relaxed_in": "r²SCAN", "starting_structure": "a calculated one from the Materials Cloud three-dimensional crystals database, as copied in the data set Massive Atomic Diversity"}, "ground_state": {"method": "r²SCAN", "program": "dft", "energy_above_hull_meV_per_atom": 64, "magnetic_order": "none"}, "notes_on_the_results": {"notes": ["In r²SCAN the crystal has no gap, so any laser would be in resonance.", "A separate calculation of its harmonic spectrum, by frozen waves, found no imaginary mode at its own wavevectors."]}, "run_times": {"this_property": ["r²SCAN DFPT Γ-point phonons with their ground state (6 atoms, 1,125 k-points): 2.2 min on 16 vCPUs (AMD EPYC)."]}}